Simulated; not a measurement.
{"material": "amorphous Mg₀.₈Ga₀.₂O₁.₁ on Si", "family": "amorphous insulators on silicon, germanium and other cubic channels", "design": {"channel": "Si", "host": "Mg", "guest": "Ga", "share": 0.2, "nitrogen": 0}, "what": "one periodic stack of amorphous Mg₀.₈Ga₀.₂O₁.₁ and Si(001), with two interfaces", "formula": "Ga14Mg56O93Si88", "method": "A stack is periodic, with two abrupt interfaces on Si(001), and has no native oxide, interlayer, hydrogen or fixed charge. The insulator has just enough extra anions to take the electrons of the faces' cut bonds. The insulator was melted and quenched between the faces by the learned potential PET-MAD, with every mass set to 25 u, under restraints that keep the channel whole, its back bonds free of anions, the anions apart and the film unpolarised. Then r²SCAN relaxed it for up to about eight steps at one k-point, with the channel's inner planes held, and lined up the two sides by the potentials at their atoms. The insulator's edges are medians over 6 cells of the glass alone, which PET-MAD quenched and r²SCAN relaxed. They are from PBE0 with 1/ε∞ of exact exchange, in one snapshot of PET-MAD's zero-point and 300 K vibrations. The channel's edges are HSE06's at r²SCAN's lattice, with the valence edge raised as spin–orbit coupling raises r²SCAN's. The code is our DFT code, but for the channel's lattice and spin–orbit shift and the glass's ε∞, which are VASP's.", "check_against_measurements": {"summary": "This method failed its check, against internal photoemission from one group on 12 channels and photoemission from seven groups on silicon. Between channels, a change in the insulator's conduction edge over the channel's valence edge was 0.68 eV off (root mean square), where 0.5 was allowed and predicting no change gives 0.70. A change of insulator was 0.69 eV off for electrons, against 0.64, and 0.87 for holes, against 0.92. Without silica, both were about twice as far off as predicting no change. Against internal photoemission, the conduction edges of insulators other than silica lay 0.5 eV too low on silicon, on average, and 0.5 eV too high on germanium. Barriers for holes were 0.7 eV too high on average, and Al₂O₃'s and HfO₂'s on silicon 0.9 to 2.3 eV too high. Nine of the alloy channels weren't compared, SiGe among them. The channel's gap, which the barrier for electrons subtracts, is unchecked, as are the density, the permittivity and the bonds.", "properties": {}}, "caveats": ["The potential feels no long-range field, and it sets where the ions near the interface end up, and so the interface's dipole. Melting eight pairs again in r²SCAN moved their mean barriers by up to 0.7 eV, and the standard errors leave that out.", "A stack has a gap if r²SCAN gives it over 0.3 eV at its one k-point. The others are averaged in, and the mean is unsound if they are the majority.", "By our own rule, a cell is partly crystallised if its cations' strongest Bragg peak is over half a perfect crystal's. Glassy ones have 0.15 to 0.4 of it, and some lie between.", "The hybrid's gaps of these glasses can miss those of real films by about 2 eV either way. Silica's is 9.9 eV against a measured 8.9 (Afanas'ev and Stesmans, 2000)."], "against_photoemission": "This very pair wasn't compared. In the check's MgO on Si, the insulator's conduction edge over the channel's valence edge is 0.80 eV below one group's measured value, and the barrier for holes is 0.31 eV above what follows from that group's gap of the insulator. This design may miss by another amount.", "this_stack": {"electron_barrier_ev": 1.152, "hole_barrier_ev": 3.068, "r2scan_gap_at_one_k_point_ev": 0.992}, "mean_of_all_stacks": {"electron_barrier_ev": 0.791, "hole_barrier_ev": 3.429, "percent_with_a_gap": 90.0}, "partly_crystallised": false, "strongest_bragg_peak_of_the_cations": 0.209, "mean_atom_of_the_channel_faces": {"bonds_to_insulator_anions": 2.0, "bonds_to_insulator_cations": 0.062, "bonds_along_the_face": 0.0, "share_with_under_four_bonds": 0.0}, "largest_force_left_ev_angstrom": 0.067, "quench_ps": 14.7, "structure_from_learned_potential": {"lattice_angstrom": [[10.88, 0.0, 0.0], [0.0, 10.88, 0.0], [0.0, 0.0, 31.935]], "sites_fractional": [["Si", 0.9861, 0.9913, 0.4262], ["Si", 0.2805, 0.2606, 0.4331], ["Si", 0.0118, 0.5268, 0.4263], ["Si", 0.2288, 0.7285, 0.428], ["Si", 0.5241, 0.0256, 0.4298], ["Si", 0.7383, 0.2296, 0.4279], ["Si", 0.4675, 0.4882, 0.4307], ["Si", 0.7763, 0.7743, 0.4259], ["Si", 0.1271, 0.3714, 0.3904], ["Si", 0.3821, 0.1288, 0.3849], ["Si", 0.1308, 0.8799, 0.386], ["Si", 0.3659, 0.6212, 0.3837], ["Si", 0.6263, 0.3826, 0.3895], ["Si", 0.8734, 0.1252, 0.3826], ["Si", 0.6238, 0.8768, 0.3866], ["Si", 0.8772, 0.6313, 0.3818], ["Si", 0.0032, 0.2528, 0.343], ["Si", 0.2546, 0.0034, 0.3424], ["Si", 0.0051, 0.7564, 0.3408], ["Si", 0.245, 0.4932, 0.3417], ["Si", 0.5048, 0.2563, 0.3424], ["Si", 0.7479, 0.998, 0.3409], ["Si", 0.4986, 0.7491, 0.3431], ["Si", 0.7487, 0.501, 0.3425], ["Si", 0.125, 0.125, 0.2981], ["Si", 0.375, 0.375, 0.2981], ["Si", 0.125, 0.625, 0.2981], ["Si", 0.375, 0.875, 0.2981], ["Si", 0.625, 0.125, 0.2981], ["Si", 0.875, 0.375, 0.2981], ["Si", 0.625, 0.625, 0.2981], ["Si", 0.875, 0.875, 0.2981], ["Si", 0.0, 0.0, 0.2555], ["Si", 0.25, 0.25, 0.2555], ["Si", 0.0, 0.5, 0.2555], ["Si", 0.25, 0.75, 0.2555], ["Si", 0.5, 0.0, 0.2555], ["Si", 0.75, 0.25, 0.2555], ["Si", 0.5, 0.5, 0.2555], ["Si", 0.75, 0.75, 0.2555], ["Si", 0.125, 0.375, 0.2129], ["Si", 0.375, 0.125, 0.2129], ["Si", 0.125, 0.875, 0.2129], ["Si", 0.375, 0.625, 0.2129], ["Si", 0.625, 0.375, 0.2129], ["Si", 0.875, 0.125, 0.2129], ["Si", 0.625, 0.875, 0.2129], ["Si", 0.875, 0.625, 0.2129], ["Si", 0.0, 0.25, 0.1703], ["Si", 0.25, 0.0, 0.1703], ["Si", 0.0, 0.75, 0.1703], ["Si", 0.25, 0.5, 0.1703], ["Si", 0.5, 0.25, 0.1703], ["Si", 0.75, 0.0, 0.1703], ["Si", 0.5, 0.75, 0.1703], ["Si", 0.75, 0.5, 0.1703], ["Si", 0.125, 0.125, 0.1278], ["Si", 0.375, 0.375, 0.1278], ["Si", 0.125, 0.625, 0.1278], ["Si", 0.375, 0.875, 0.1278], ["Si", 0.625, 0.125, 0.1278], ["Si", 0.875, 0.375, 0.1278], ["Si", 0.625, 0.625, 0.1278], ["Si", 0.875, 0.875, 0.1278], ["Si", 0.0002, 0.0023, 0.0862], ["Si", 0.2512, 0.2486, 0.0836], ["Si", 0.9974, 0.5026, 0.0863], ["Si", 0.2537, 0.7481, 0.0873], ["Si", 0.5008, 0.9988, 0.0818], ["Si", 0.7529, 0.2497, 0.0875], ["Si", 0.5022, 0.5004, 0.0854], ["Si", 0.7466, 0.7537, 0.0822], ["Si", 0.1211, 0.3777, 0.0442], ["Si", 0.3769, 0.1291, 0.0376], ["Si", 0.1369, 0.8834, 0.0475], ["Si", 0.3758, 0.6248, 0.0439], ["Si", 0.6427, 0.3852, 0.0459], ["Si", 0.8735, 0.1257, 0.0445], ["Si", 0.6242, 0.8741, 0.0348], ["Si", 0.882, 0.6322, 0.0421], ["Si", 0.9783, 0.2695, 0.0029], ["Si", 0.2685, 0.973, 0.997], ["Si", 0.03, 0.7484, 0.006], ["Si", 0.2217, 0.5282, 0.0045], ["Si", 0.5359, 0.2492, 0.0047], ["Si", 0.7342, 0.0327, 0.997], ["Si", 0.4714, 0.7574, 0.9957], ["Si", 0.7856, 0.4867, 0.9996], ["Mg", 0.5668, 0.4207, 0.746], ["Mg", 0.2391, 0.0381, 0.7945], ["Mg", 0.1305, 0.4039, 0.6476], ["Mg", 0.4133, 0.1377, 0.5098], ["Ga", 0.6054, 0.5051, 0.8373], ["O", 0.2478, 0.0992, 0.6423], ["O", 0.1628, 0.851, 0.7946], ["O", 0.733, 0.4703, 0.7978], ["O", 0.3544, 0.2597, 0.894], ["Mg", 0.4405, 0.5207, 0.6526], ["O", 0.203, 0.3453, 0.7056], ["O", 0.558, 0.1003, 0.9031], ["O", 0.7921, 0.2617, 0.5526], ["Mg", 0.036, 0.586, 0.5117], ["Ga", 0.2219, 0.2567, 0.8571], ["O", 0.5845, 0.416, 0.889], ["O", 0.7905, 0.8324, 0.6028], ["O", 0.072, 0.0824, 0.7749], ["Mg", 0.8045, 0.101, 0.7305], ["Mg", 0.6202, 0.6656, 0.506], ["O", 0.7992, 0.182, 0.7875], ["O", 0.662, 0.7261, 0.7755], ["Ga", 0.7172, 0.7304, 0.6456], ["O", 0.1463, 0.8621, 0.704], ["O", 0.8655, 0.749, 0.8729], ["Mg", 0.9152, 0.691, 0.5904], ["O", 0.9965, 0.3264, 0.7989], ["Mg", 0.4285, 0.7131, 0.5867], ["O", 0.0878, 0.5836, 0.825], ["Ga", 0.6395, 0.2255, 0.5741], ["O", 0.5504, 0.6587, 0.6346], ["Mg", 0.8289, 0.5061, 0.6796], ["Ga", 0.9957, 0.7549, 0.9122], ["O", 0.0822, 0.9853, 0.5637], ["Mg", 0.3224, 0.3097, 0.9489], ["O", 0.3477, 0.6901, 0.7966], ["O", 0.3263, 0.0257, 0.546], ["O", 0.3826, 0.3695, 0.4459], ["Mg", 0.6678, 0.9171, 0.5597], ["O", 0.0051, 0.592, 0.9199], ["Mg", 0.8422, 0.3496, 0.7532], ["Mg", 0.4797, 0.7999, 0.6708], ["Mg", 0.6317, 0.5308, 0.5928], ["Mg", 0.6503, 0.089, 0.8029], ["O", 0.7724, 0.6791, 0.6997], ["O", 0.4976, 0.6756, 0.9538], ["Mg", 0.7704, 0.3028, 0.8356], ["O", 0.8098, 0.2667, 0.4701], ["Mg", 0.3111, 0.6129, 0.5113], ["O", 0.3146, 0.0779, 0.7368], ["O", 0.1652, 0.0993, 0.8558], ["Mg", 0.1724, 0.5332, 0.9079], ["O", 0.8864, 0.8775, 0.4372], ["Mg", 0.0382, 0.5976, 0.7646], ["Mg", 0.7362, 0.0526, 0.8957], ["Ga", 0.7938, 0.6235, 0.7577], ["O", 0.9397, 0.4967, 0.4692], ["Mg", 0.8431, 0.3956, 0.5945], ["O", 0.5431, 0.791, 0.5433], ["Ga", 0.4872, 0.0783, 0.7311], ["O", 0.8845, 0.9423, 0.7167], ["Mg", 0.1951, 0.7338, 0.6567], ["Mg", 0.726, 0.8514, 0.7268], ["Mg", 0.4351, 0.263, 0.7968], ["O", 0.0161, 0.0326, 0.4741], ["O", 0.1356, 0.6476, 0.9929], ["O", 0.6563, 0.9511, 0.8473], ["Ga", 0.2766, 0.4992, 0.7113], ["O", 0.9882, 0.7424, 0.536], ["O", 0.8079, 0.0121, 0.9528], ["O", 0.8813, 0.3751, 0.9854], ["O", 0.262, 0.1868, 0.4768], ["O", 0.3111, 0.6081, 0.8772], ["O", 0.7368, 0.1598, 0.6723], ["O", 0.7952, 0.5816, 0.6207], ["Mg", 0.0943, 0.247, 0.7479], ["Mg", 0.1201, 0.1334, 0.5995], ["O", 0.4991, 0.2515, 0.7388], ["Mg", 0.488, 0.6769, 0.7598], ["Mg", 0.3844, 0.8703, 0.5148], ["O", 0.6317, 0.1418, 0.9896], ["O", 0.1101, 0.3653, 0.8841], ["Mg", 0.9967, 0.019, 0.9582], ["O", 0.3792, 0.8754, 0.8786], ["Ga", 0.4899, 0.9952, 0.8611], ["O", 0.4357, 0.3406, 0.6498], ["O", 0.7044, 0.4041, 0.7087], ["O", 0.0513, 0.2147, 0.5388], ["O", 0.4848, 0.5553, 0.4779], ["O", 0.4705, 0.0626, 0.6729], ["Mg", 0.5615, 0.5003, 0.9424], ["O", 0.1936, 0.3261, 0.5968], ["Mg", 0.7116, 0.7785, 0.8357], ["O", 0.5959, 0.0645, 0.5905], ["O", 0.2526, 0.4659, 0.9595], ["Mg", 0.9147, 0.9696, 0.5847], ["O", 0.9673, 0.076, 0.6339], ["O", 0.7322, 0.5393, 0.9559], ["O", 0.6636, 0.3579, 0.6127], ["O", 0.1889, 0.4887, 0.5193], ["O", 0.2877, 0.7444, 0.5519], ["Mg", 0.9953, 0.9125, 0.6673], ["O", 0.3437, 0.8417, 0.6345], ["O", 0.1884, 0.0077, 0.9553], ["O", 0.8672, 0.4216, 0.8727], ["O", 0.0169, 0.2015, 0.9592], ["Ga", 0.011, 0.4403, 0.8404], ["O", 0.8158, 0.9877, 0.5334], ["O", 0.9121, 0.5107, 0.7368], ["O", 0.959, 0.4707, 0.5549], ["O", 0.6291, 0.1309, 0.441], ["O", 0.4699, 0.9922, 0.4756], ["Mg", 0.2206, 0.9702, 0.8949], ["O", 0.2521, 0.5543, 0.6552], ["Mg", 0.0298, 0.9173, 0.7524], ["O", 0.9201, 0.7362, 0.7784], ["O", 0.9378, 0.2289, 0.7176], ["O", 0.4193, 0.0753, 0.8162], ["Mg", 0.2594, 0.761, 0.8438], ["Mg", 0.2871, 0.9708, 0.686], ["O", 0.6826, 0.5117, 0.5325], ["Mg", 0.1331, 0.8178, 0.5677], ["Mg", 0.6353, 0.03, 0.6498], ["Ga", 0.5234, 0.2571, 0.8839], ["Ga", 0.9001, 0.2093, 0.6624], ["Mg", 0.009, 0.7574, 0.83], ["Mg", 0.5211, 0.4347, 0.5232], ["Mg", 0.456, 0.708, 0.8939], ["Mg", 0.3163, 0.5206, 0.8202], ["Mg", 0.6127, 0.2984, 0.6693], ["O", 0.8628, 0.1658, 0.873], ["O", 0.7476, 0.7423, 0.4746], ["Mg", 0.375, 0.3518, 0.591], ["O", 0.3021, 0.7613, 0.4703], ["O", 0.483, 0.4716, 0.7999], ["O", 0.4003, 0.81, 0.7244], ["O", 0.6419, 0.8659, 0.6719], ["Mg", 0.9498, 0.2889, 0.9082], ["Mg", 0.8875, 0.1501, 0.5137], ["Mg", 0.8257, 0.5752, 0.9017], ["O", 0.4903, 0.2699, 0.545], ["O", 0.6358, 0.0114, 0.7481], ["Mg", 0.1528, 0.0777, 0.5148], ["O", 0.9883, 0.8316, 0.9646], ["Mg", 0.3727, 0.0141, 0.6061], ["Mg", 0.8949, 0.8583, 0.5006], ["O", 0.5938, 0.2446, 0.831], ["O", 0.4438, 0.5366, 0.7168], ["O", 0.185, 0.6217, 0.7348], ["O", 0.4467, 0.5186, 0.5743], ["Mg", 0.3375, 0.2178, 0.6817], ["Ga", 0.1044, 0.3713, 0.5483], ["Mg", 0.8243, 0.4119, 0.5085], ["O", 0.4895, 0.339, 0.9667], ["O", 0.2729, 0.337, 0.8104], ["Mg", 0.9645, 0.1481, 0.8182], ["O", 0.3712, 0.8681, 0.9845], ["O", 0.047, 0.778, 0.6245], ["O", 0.6151, 0.6524, 0.8669], ["Ga", 0.2561, 0.7712, 0.7521], ["O", 0.1137, 0.8273, 0.8794], ["O", 0.9451, 0.3692, 0.645], ["O", 0.1153, 0.6327, 0.4439]]}, "structure_after_r2scan": {"lattice_angstrom": [[10.88, 0.0, 0.0], [0.0, 10.88, 0.0], [0.0, 0.0, 31.935]], "sites_fractional": [["Si", 0.9819, 0.9869, 0.424], ["Si", 0.2766, 0.2578, 0.4305], ["Si", 0.0082, 0.5248, 0.4239], ["Si", 0.2277, 0.723, 0.4264], ["Si", 0.5207, 0.0235, 0.4278], ["Si", 0.7347, 0.227, 0.4258], ["Si", 0.4655, 0.4842, 0.427], ["Si", 0.7727, 0.77, 0.4235], ["Si", 0.1238, 0.369, 0.3895], ["Si", 0.3795, 0.1268, 0.3834], ["Si", 0.131, 0.8784, 0.3856], ["Si", 0.3636, 0.619, 0.3817], ["Si", 0.6255, 0.3811, 0.388], ["Si", 0.871, 0.1234, 0.3814], ["Si", 0.6209, 0.8747, 0.3855], ["Si", 0.8751, 0.629, 0.3798], ["Si", 0.0012, 0.2508, 0.3421], ["Si", 0.2531, 0.0016, 0.3414], ["Si", 0.0048, 0.7559, 0.3402], ["Si", 0.2425, 0.4906, 0.3408], ["Si", 0.5037, 0.2548, 0.3416], ["Si", 0.7463, 0.996, 0.3402], ["Si", 0.497, 0.7476, 0.342], ["Si", 0.7477, 0.4992, 0.3411], ["Si", 0.125, 0.125, 0.2981], ["Si", 0.375, 0.375, 0.2981], ["Si", 0.125, 0.625, 0.2981], ["Si", 0.375, 0.875, 0.2981], ["Si", 0.625, 0.125, 0.2981], ["Si", 0.875, 0.375, 0.2981], ["Si", 0.625, 0.625, 0.2981], ["Si", 0.875, 0.875, 0.2981], ["Si", 0.0, 0.0, 0.2555], ["Si", 0.25, 0.25, 0.2555], ["Si", 0.0, 0.5, 0.2555], ["Si", 0.25, 0.75, 0.2555], ["Si", 0.5, 0.0, 0.2555], ["Si", 0.75, 0.25, 0.2555], ["Si", 0.5, 0.5, 0.2555], ["Si", 0.75, 0.75, 0.2555], ["Si", 0.125, 0.375, 0.2129], ["Si", 0.375, 0.125, 0.2129], ["Si", 0.125, 0.875, 0.2129], ["Si", 0.375, 0.625, 0.2129], ["Si", 0.625, 0.375, 0.2129], ["Si", 0.875, 0.125, 0.2129], ["Si", 0.625, 0.875, 0.2129], ["Si", 0.875, 0.625, 0.2129], ["Si", 0.0, 0.25, 0.1703], ["Si", 0.25, 0.0, 0.1703], ["Si", 0.0, 0.75, 0.1703], ["Si", 0.25, 0.5, 0.1703], ["Si", 0.5, 0.25, 0.1703], ["Si", 0.75, 0.0, 0.1703], ["Si", 0.5, 0.75, 0.1703], ["Si", 0.75, 0.5, 0.1703], ["Si", 0.125, 0.125, 0.1278], ["Si", 0.375, 0.375, 0.1278], ["Si", 0.125, 0.625, 0.1278], ["Si", 0.375, 0.875, 0.1278], ["Si", 0.625, 0.125, 0.1278], ["Si", 0.875, 0.375, 0.1278], ["Si", 0.625, 0.625, 0.1278], ["Si", 0.875, 0.875, 0.1278], ["Si", 0.0004, 0.0014, 0.0857], ["Si", 0.2507, 0.2478, 0.083], ["Si", 0.9972, 0.5016, 0.0858], ["Si", 0.2533, 0.7473, 0.0868], ["Si", 0.5007, 0.9971, 0.0813], ["Si", 0.7523, 0.2497, 0.087], ["Si", 0.5015, 0.5003, 0.085], ["Si", 0.7465, 0.7528, 0.0818], ["Si", 0.1178, 0.374, 0.043], ["Si", 0.3747, 0.1254, 0.0365], ["Si", 0.1336, 0.8794, 0.0461], ["Si", 0.3727, 0.6214, 0.0426], ["Si", 0.6384, 0.3822, 0.0448], ["Si", 0.8715, 0.1227, 0.0436], ["Si", 0.6216, 0.8712, 0.0335], ["Si", 0.879, 0.6282, 0.0409], ["Si", 0.9739, 0.2661, 0.001], ["Si", 0.2656, 0.9686, 0.9956], ["Si", 0.0282, 0.7423, 0.0042], ["Si", 0.2185, 0.5239, 0.0029], ["Si", 0.5345, 0.2436, 0.0033], ["Si", 0.7317, 0.0299, 0.9955], ["Si", 0.4666, 0.7541, 0.9941], ["Si", 0.7813, 0.4823, 0.998], ["Mg", 0.5563, 0.4129, 0.7453], ["Mg", 0.2239, 0.0307, 0.793], ["Mg", 0.1193, 0.3974, 0.6454], ["Mg", 0.4052, 0.1308, 0.5078], ["Ga", 0.5914, 0.4977, 0.8354], ["O", 0.231, 0.0948, 0.6397], ["O", 0.1501, 0.8433, 0.7923], ["O", 0.7168, 0.4596, 0.7955], ["O", 0.3438, 0.2557, 0.8943], ["Mg", 0.4293, 0.5145, 0.6534], ["O", 0.1896, 0.3396, 0.7031], ["O", 0.5461, 0.0918, 0.9008], ["O", 0.7829, 0.2571, 0.5503], ["Mg", 0.0307, 0.5835, 0.5091], ["Ga", 0.2133, 0.2472, 0.8569], ["O", 0.5747, 0.4109, 0.8875], ["O", 0.7777, 0.8231, 0.5987], ["O", 0.0546, 0.0729, 0.7734], ["Mg", 0.7886, 0.0963, 0.7279], ["Mg", 0.6143, 0.6608, 0.5036], ["O", 0.7812, 0.1777, 0.7845], ["O", 0.6495, 0.7202, 0.7718], ["Ga", 0.7042, 0.7248, 0.642], ["O", 0.1303, 0.8574, 0.7016], ["O", 0.8551, 0.7386, 0.8707], ["Mg", 0.9035, 0.683, 0.5872], ["O", 0.9825, 0.3208, 0.7955], ["Mg", 0.4151, 0.7107, 0.585], ["O", 0.0745, 0.5749, 0.8218], ["Ga", 0.6307, 0.2197, 0.5719], ["O", 0.5345, 0.6502, 0.6314], ["Mg", 0.8152, 0.5, 0.6767], ["Ga", 0.9862, 0.7469, 0.9103], ["O", 0.0698, 0.9811, 0.5612], ["Mg", 0.316, 0.2975, 0.9508], ["O", 0.3294, 0.6768, 0.7937], ["O", 0.3157, 0.0191, 0.5431], ["O", 0.3803, 0.3657, 0.4421], ["Mg", 0.657, 0.9121, 0.5572], ["O", 0.9969, 0.5835, 0.9179], ["Mg", 0.8291, 0.3454, 0.7513], ["Mg", 0.464, 0.7956, 0.6689], ["Mg", 0.6168, 0.5261, 0.5892], ["Mg", 0.6326, 0.0827, 0.8001], ["O", 0.7612, 0.6761, 0.6958], ["O", 0.4918, 0.6711, 0.9521], ["Mg", 0.7543, 0.2971, 0.8337], ["O", 0.8065, 0.2636, 0.4679], ["Mg", 0.3107, 0.5995, 0.5141], ["O", 0.2957, 0.0736, 0.7346], ["O", 0.1661, 0.0875, 0.8538], ["Mg", 0.1638, 0.522, 0.9074], ["O", 0.8842, 0.8716, 0.4341], ["Mg", 0.0253, 0.5891, 0.7623], ["Mg", 0.726, 0.0449, 0.8937], ["Ga", 0.783, 0.6238, 0.7535], ["O", 0.9337, 0.4949, 0.4663], ["Mg", 0.8299, 0.3937, 0.5916], ["O", 0.5331, 0.7847, 0.5409], ["Ga", 0.4689, 0.072, 0.7299], ["O", 0.8686, 0.9371, 0.7141], ["Mg", 0.1784, 0.7261, 0.6562], ["Mg", 0.7088, 0.8491, 0.7233], ["Mg", 0.4231, 0.2573, 0.7951], ["O", 0.0099, 0.0277, 0.4719], ["O", 0.1337, 0.6431, 0.9893], ["O", 0.6469, 0.9443, 0.8445], ["Ga", 0.2621, 0.4935, 0.7096], ["O", 0.9792, 0.7382, 0.5334], ["O", 0.8027, 0.0062, 0.9509], ["O", 0.8765, 0.3711, 0.9832], ["O", 0.2564, 0.1836, 0.4741], ["O", 0.2978, 0.6002, 0.8754], ["O", 0.7219, 0.1558, 0.6692], ["O", 0.7813, 0.5749, 0.6175], ["Mg", 0.081, 0.237, 0.7455], ["Mg", 0.1036, 0.1298, 0.5972], ["O", 0.4855, 0.2448, 0.7365], ["Mg", 0.4733, 0.6688, 0.7586], ["Mg", 0.3761, 0.8634, 0.5125], ["O", 0.6322, 0.1406, 0.986], ["O", 0.0986, 0.3564, 0.8817], ["Mg", 0.9918, 0.0135, 0.9584], ["O", 0.369, 0.8668, 0.8751], ["Ga", 0.4799, 0.9876, 0.8583], ["O", 0.4229, 0.3361, 0.6463], ["O", 0.6894, 0.4004, 0.7055], ["O", 0.0424, 0.2114, 0.536], ["O", 0.4882, 0.5492, 0.4734], ["O", 0.4528, 0.0548, 0.671], ["Mg", 0.5542, 0.4943, 0.9416], ["O", 0.1842, 0.3229, 0.5942], ["Mg", 0.6985, 0.771, 0.8338], ["O", 0.5868, 0.0593, 0.5879], ["O", 0.2494, 0.4578, 0.9583], ["Mg", 0.9023, 0.9612, 0.5825], ["O", 0.9513, 0.0703, 0.6312], ["O", 0.7259, 0.5328, 0.9541], ["O", 0.6491, 0.354, 0.6095], ["O", 0.18, 0.4814, 0.5155], ["O", 0.2758, 0.7403, 0.5498], ["Mg", 0.9808, 0.908, 0.6654], ["O", 0.3288, 0.8351, 0.632], ["O", 0.1845, 0.0032, 0.9539], ["O", 0.8565, 0.4133, 0.8701], ["O", 0.0111, 0.1971, 0.9571], ["Ga", 0.0007, 0.4309, 0.8381], ["O", 0.8055, 0.9826, 0.5306], ["O", 0.8974, 0.5067, 0.7338], ["O", 0.9504, 0.4682, 0.5524], ["O", 0.625, 0.1292, 0.4389], ["O", 0.4644, 0.9878, 0.4731], ["Mg", 0.2134, 0.9594, 0.8936], ["O", 0.242, 0.5481, 0.6526], ["Mg", 0.0125, 0.9071, 0.7507], ["O", 0.9107, 0.7327, 0.7753], ["O", 0.924, 0.223, 0.715], ["O", 0.4159, 0.0631, 0.8109], ["Mg", 0.2472, 0.7516, 0.8416], ["Mg", 0.2701, 0.9668, 0.6842], ["O", 0.6777, 0.5063, 0.53], ["Mg", 0.1224, 0.8137, 0.5662], ["Mg", 0.618, 0.0265, 0.6479], ["Ga", 0.5123, 0.2515, 0.8836], ["Ga", 0.8855, 0.2044, 0.6598], ["Mg", 0.9979, 0.7489, 0.828], ["Mg", 0.5196, 0.4254, 0.5182], ["Mg", 0.4431, 0.7001, 0.8924], ["Mg", 0.3033, 0.5099, 0.8193], ["Mg", 0.5996, 0.2945, 0.6666], ["O", 0.851, 0.1586, 0.8701], ["O", 0.7418, 0.7378, 0.4719], ["Mg", 0.3651, 0.3515, 0.5871], ["O", 0.3021, 0.751, 0.4687], ["O", 0.4685, 0.4621, 0.7983], ["O", 0.3853, 0.8018, 0.7223], ["O", 0.6264, 0.8599, 0.6675], ["Mg", 0.939, 0.2802, 0.9059], ["Mg", 0.8794, 0.1451, 0.5123], ["Mg", 0.82, 0.5652, 0.9002], ["O", 0.4832, 0.2638, 0.5416], ["O", 0.6207, 0.0057, 0.7445], ["Mg", 0.1445, 0.0744, 0.5127], ["O", 0.9836, 0.8243, 0.9627], ["Mg", 0.3533, 0.0074, 0.604], ["Mg", 0.8874, 0.8546, 0.4984], ["O", 0.5785, 0.238, 0.83], ["O", 0.4294, 0.5283, 0.7158], ["O", 0.1664, 0.6186, 0.7295], ["O", 0.4326, 0.5167, 0.5648], ["Mg", 0.3242, 0.2126, 0.6789], ["Ga", 0.0945, 0.3679, 0.5462], ["Mg", 0.8202, 0.4091, 0.5061], ["O", 0.4864, 0.3302, 0.9645], ["O", 0.2605, 0.3266, 0.8093], ["Mg", 0.9442, 0.1438, 0.8143], ["O", 0.3673, 0.8642, 0.9812], ["O", 0.0329, 0.7726, 0.6221], ["O", 0.5964, 0.6481, 0.8625], ["Ga", 0.2412, 0.7633, 0.7502], ["O", 0.1029, 0.8196, 0.8771], ["O", 0.933, 0.3627, 0.6416], ["O", 0.1103, 0.6312, 0.4407]]}, "definitions": "The barrier for holes is the channel's valence edge less the insulator's, and that for electrons is the insulator's conduction edge less the channel's. By our own rule, the glass's valence edge passes over one filled level for every 20 anions, which in oxides usually puts it 0.2 to 0.7 eV under the highest, and with nitrogen can put it further. Its conduction edge passes over up to as many empty levels that are spread over fewer than ten atoms.", "run_times": ["r²SCAN and HSE06 on the channel's crystal in our DFT code (8 atoms): 26 s on 16 vCPUs (Intel Xeon).", "melt, quench and vibrations of the glass with PET-MAD, 6 runs (126 atoms): 2,726 to 3,379 s each on 4 vCPUs (AMD EPYC).", "r²SCAN relaxation of the glass in our DFT code, 6 runs (126 atoms): 96 to 227 s each on 16 vCPUs (AMD EPYC).", "levels of the glass in our DFT code, once with HSE06 and twice with dielectric-dependent PBE0, 6 runs (126 atoms): 321 to 551 s each on 16 vCPUs (AMD EPYC).", "melt and quench of the insulator on the channel with PET-MAD, 10 runs (251 atoms): 647 to 2,565 s each on 16 vCPUs (AMD EPYC, Intel Xeon).", "r²SCAN relaxation of the stack in our DFT code, 10 runs (251 atoms): 92 to 632 s each on 16 vCPUs (AMD EPYC, Intel Xeon)."]}